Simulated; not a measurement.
{"formula": "MgV2Rh3", "space_group": "P4/mmm", "property": "altermagnetism and spin splitting", "method": {"name": "r²SCAN", "program": "dft", "known_error": "Its classing of a given order agreed with a second analysis for all 137 antiferromagnets in our tests, so it is as sure as the calculated order and structure."}, "notes": ["The remaining notes are on the crystal's structure and ground state.", "r²SCAN can give a metal moments that are too large, or that the real one lacks, and can choose the wrong order."], "structure": {"cell": {"a": 2.861, "c": 10.321}, "sites": [["Mg", "1a", 0, 0, 0], ["V", "2g", 0, 0, 0.3313], ["Rh", "1d", 0.5, 0.5, 0.5], ["Rh", "2h", 0.5, 0.5, 0.1804]], "relaxed_in": "r²SCAN", "starting_structure": "a calculated one from the Alexandria database"}, "values": {"is_altermagnet": false, "largest_spin_moment_within_a_sphere_μB": 1.01}, "ground_state": {"method": "r²SCAN", "program": "dft", "energy_above_hull_meV_per_atom": 38, "magnetic_order": "antiferromagnetic"}, "notes_on_the_results": {"notes": ["In the calculated order, spins are parallel out to 2.86 Å, and opposed in all of the V–V pairs at 3.48 Å and in none at 4.05 Å. The real crystal's pattern can be another.", "It isn't an altermagnet, since a translation takes one spin's atoms to the other's, which makes the two spins' bands the same at every k-point. None of the orders that were searched is one."]}}